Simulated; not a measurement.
{"formula": "Ti2Fe3Ge", "space_group": "P6_3/mmc", "property": "magnetocrystalline anisotropy and orbital moments", "method": {"name": "r²SCAN with spin–orbit coupling, in the projected form, by second variation, summed by tetrahedra, without the spins' canting", "program": "dft", "known_error": "On 20 ferromagnetic metals in our tests, given their measured structures and orders, it had the measured easy direction for 16 and the anisotropy constant within a factor of two for 10, but another order can reverse its sign. r²SCAN has no unique form for spins that can tilt. On 60 random magnets with small cells, in the DFT code but with smearing, older PAW data and coarser k-meshes, the spin–orbit part in its multicollinear form, which we trust less, differed from the projected form's by a median of 21%, and had the other sign for 6."}, "notes": ["The anisotropy is for 0 K, and includes the dipolar energy. We haven't tested the orbital moments against measurements.", "The remaining notes are on the crystal's structure and ground state.", "r²SCAN can give a metal moments that are too large, or that the real one lacks, and can choose the wrong order."], "structure": {"cell": {"a": 4.824, "c": 7.982}, "sites": [["Ti", "4f", "1/3", "2/3", 0.0643], ["Fe", "6h", 0.8281, 0.6562, 0.25], ["Ge", "2a", 0, 0, 0]], "relaxed_in": "r²SCAN", "starting_structure": "a calculated one from the Alexandria database"}, "values": {"anisotropy_constant_MJ_per_m3": -0.15, "anisotropy_energy_meV_per_magnetic_atom": -0.025, "easy_plane_at_right_angles_to": "c", "direction_is_clear_of_the_k_point_error": true, "field_that_turns_it_out_of_the_plane_T": 0.63, "spin_magnetisation_T": 0.6, "orbital_moments_μB": {"spins along c": {"Ti": -0.018, "Fe": 0.045}, "spins along a": {"Ti": -0.027, "Fe": 0.05}}}, "ground_state": {"method": "r²SCAN", "program": "dft", "energy_above_hull_meV_per_atom": 0, "magnetic_order": "ferrimagnetic"}, "notes_on_the_results": {"notes": ["Spin–orbit coupling is added to the collinear state by second variation. In r²SCAN the spin moments within atomic spheres are Ti −0.95, Fe 2.28 μB. The magnetic atoms are taken to be those of Fe.", "The spins lie in the plane at right angles to c. Along c they cost 0.0253 meV per magnetic atom more, so K = −0.151 MJ/m³, to within about 0.010 from the k-points and how they are summed.", "In meV per magnetic atom, the energy along a less that along c is made of +0.030 from spin–orbit coupling in second variation with smearing, +0.001 from removing the smearing and −0.056 from the dipolar fields between the atoms (without a sample's shape). Half the change in each element's spin–orbit energy is Ti −0.013, Fe +0.043, Ge −0.002. That splits what two elements cause together equally between them, and would add up to the first part if second order were exact.", "Orbital moments are means over a site's atoms, projected on orthogonalised (Löwdin) atomic orbitals, in second variation, and positive where parallel to the atom's spin.", "As a magnet it has no easy axis, and so no magnetic hardness.", "The dipolar part is summed over the spin density of the run without spin–orbit coupling. It leaves out each atom's field on itself, taking an atom to be all the points that lie nearest to it. With touching spheres as the atoms, it would be −0.054 meV per magnetic atom, in place of −0.056.", "In its projected form, r²SCAN sees the spin density only along the direction that is being tested, so a tilt of the spins away from that direction has no exchange field. Symmetry lets the spins cant when they lie along some of these directions. The projected form leaves out the energy of that canting, which can exceed the whole anisotropy, and reverse its sign.", "The finest k-mesh has 2,560 points. The directions' energies are summed on it by tetrahedra, which have no smearing but converge more slowly with the k-mesh. The density, the spin and orbital moments and the elements' shares have a Gaussian smearing of 0.1 eV. The PAW data and the cutoff, of 561 eV, are the defaults of the DFT code."]}, "run_times": {"this_property": ["r²SCAN single point (12 atoms, 320 k-points, spin-polarised): 26 s on 4 vCPUs (Intel Xeon).", "NumPy and SciPy, dipolar sum over the spin density: 8 s on 4 vCPUs (Intel Xeon).", "r²SCAN single point with force-theorem magnetic anisotropy, continued from the converged state (12 atoms, 320 k-points, 2,560-point k-mesh for the non-self-consistent bands, spin-polarised): 3.3 min on 4 vCPUs (Intel Xeon).", "Together these used 16 vCPU-minutes."]}}